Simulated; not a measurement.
{"formula": "Rb3Mn2Br2Cl5", "space_group": "I4/mmm", "property": "electric field gradients and quadrupole couplings", "method": {"name": "r²SCAN+U+rVV10 (U = 1.7 eV on Mn)", "program": "dft", "known_error": "In our tests on 74 crystals, none a known magnet or with a U, 83 quadrupole couplings lay typically 10% from the measured ones, but small ones can be far off, and in four salts with nearly degenerate d orbitals Fe's Mössbauer splittings were mostly 1.6 to 3 times too large."}, "notes": ["The gradients are for atoms at rest. Vzz is the tensor's principal value of largest size. A coupling is the size of eQVzz/h, for the isotope's tabulated quadrupole moment Q (Stone, IAEA, INDC(NDS)-0833, 2021). A site's number counts its element's sites in the structure's order.", "The gradients are those of the magnetic state, whose order, uneven filling of the orbitals or slight distortion can give a site a gradient or an asymmetry that the structure's symmetry forbids. Where it makes a site's atoms differ, the largest is given. An NQR line leaves out the hyperfine field of that order, which would split it.", "The remaining notes are on the crystal's structure and ground state.", "In our tests on five chlorides and bromides, the gap in r²SCAN with a U was up to 1.5 eV too narrow.", "r²SCAN+U+rVV10 can choose the wrong magnetic order, or give one to a crystal that really has none."], "structure": {"cell": {"a": 5.044, "c": 26.771}, "sites": [["Rb", "2a", 0, 0, 0], ["Rb", "4e", 0, 0, 0.1779], ["Mn", "4e", 0, 0, 0.4046], ["Br", "4e", 0, 0, 0.3052], ["Cl", "2b", 0, 0, 0.5], ["Cl", "8g", 0, 0.5, 0.0921]], "relaxed_in": "r²SCAN+U+rVV10 (U = 1.7 eV on Mn)", "starting_structure": "a calculated one from the Alexandria database"}, "values": {"sites": {"Rb1": {"Vzz_1e21_V_per_m2": 0.43, "asymmetry": 0.0, "isotope": "87Rb", "quadrupole_coupling_size_MHz": 1.38, "highest_NQR_line_MHz": 0.69}, "Rb2": {"Vzz_1e21_V_per_m2": -0.28, "asymmetry": 0.0, "isotope": "87Rb", "quadrupole_coupling_size_MHz": 0.915, "highest_NQR_line_MHz": 0.458}, "Mn": {"Vzz_1e21_V_per_m2": -0.45, "asymmetry": 0.0, "isotope": "55Mn", "quadrupole_coupling_size_MHz": 3.56, "highest_NQR_line_MHz": 1.07}, "Br": {"Vzz_1e21_V_per_m2": 11.5, "asymmetry": 0.0, "isotope": "79Br", "quadrupole_coupling_size_MHz": 85.7, "highest_NQR_line_MHz": 42.9}, "Cl1": {"Vzz_1e21_V_per_m2": 9.81, "asymmetry": 0.0, "Vzz_axis": "along c (towards a neighbouring Mn)", "isotope": "35Cl", "quadrupole_coupling_size_MHz": 19.4, "highest_NQR_line_MHz": 9.69}, "Cl2": {"Vzz_1e21_V_per_m2": 9.55, "asymmetry": 0.08, "Vzz_axis": "at right angles to c (towards a neighbouring Mn)", "isotope": "35Cl", "quadrupole_coupling_size_MHz": 18.9, "highest_NQR_line_MHz": 9.44}}}, "ground_state": {"method": "r²SCAN+U+rVV10", "program": "dft", "energy_above_hull_meV_per_atom": 0, "magnetic_order": "antiferromagnetic"}, "notes_on_the_results": {"notes": ["By Löwdin's projections, Cl1's p orbital along the axis of Vzz holds 1.82 electrons, and the two across it 1.95 each on average; Cl2's p orbital along the axis of Vzz holds 1.82 electrons, and the two across it 1.95 each on average. These counts move charge from anions to cations, so they compare only between sites with like neighbours, and to about 0.03 electron. In our tests an imbalance of under 0.2 electron followed the gradient poorly."]}, "run_times": {"this_property": ["r²SCAN+U+rVV10 single point with electric field gradients (24 atoms, 64 k-points, spin-polarised): 32 s on 16 vCPUs (Intel Xeon).", "r²SCAN+U+rVV10 single point (24 atoms, 64 k-points, spin-polarised): 94 s on 16 vCPUs (Intel Xeon).", "Together these used 34 vCPU-minutes."]}}